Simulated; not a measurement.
{"formula": "La2CuTiO6", "space_group": "P2_1/c", "property": "magnetic ground state among collinear orders", "method": {"name": "r²SCAN", "program": "dft", "known_error": "On insulators without a U in our tests, it told rightly whether a magnet has a net moment or is an antiferromagnet in 124 of 135, missed measured ordered moments by 0.4 μB on average, and gave an order to 9 of 22 that really have none. Its competing phases and elements may have used any of our builds. Put on one zero, their energies agreed within 0.13 meV per atom in nine of ten, but about one magnetic run in fifty ended in another state."}, "notes": ["The moments are spins alone, and a site's is that within a sphere whose radius is about 0.4 of its atom's shortest bond.", "A label such as O1 counts that element's sites, in the structure's order."], "caution": "Some of these results are doubtful; see the notes after them.", "structure": {"cell": {"a": 5.614, "b": 5.741, "c": 9.453, "beta": 126.06}, "sites": [["La", "4e", 0.257, 0.0464, 0.7497], ["Cu", "2a", 0, 0, 0], ["Ti", "2d", 0.5, 0, 0.5], ["O", "4e", 0.1703, 0.0212, 0.2482], ["O", "4e", 0.262, 0.6917, 0.0413], ["O", "4e", 0.3492, 0.2199, 0.0423]], "relaxed_in": "r²SCAN", "starting_structure": "a calculated one from the Materials Project"}, "values": {"magnetic_order": "antiferromagnetic", "kind_of_order_is_decided_in_this_method": true, "net_moment_μB_per_formula_unit": 0.0, "site_moments_μB": {"Cu": [0.68, -0.68], "O1": [0.07, -0.07], "O3": [0.04, -0.04]}, "list_of_orders": [{"order": "the ground state's order (spins opposed in half of the Cu–Cu pairs at 5.53 Å, half at 5.56 Å, none at 5.61 Å and none at 5.74 Å)", "energy_meV_per_magnetic_atom": -5.2}, {"order": "spins opposed in none of the Cu–Cu pairs at 5.53 Å, all at 5.56 Å, all at 5.61 Å and none at 5.74 Å", "energy_meV_per_magnetic_atom": -4.9}, {"order": "spins opposed in half of the Cu–Cu pairs at 5.53 Å, half at 5.56 Å, none at 5.61 Å and all at 5.74 Å", "energy_meV_per_magnetic_atom": -4.7}, {"order": "spins opposed in all of the Cu–Cu pairs at 5.53 Å, none at 5.56 Å, all at 5.61 Å and none at 5.74 Å", "energy_meV_per_magnetic_atom": -4.4}, {"order": "parallel spins", "energy_meV_per_magnetic_atom": 0}]}, "ground_state": {"method": "r²SCAN", "program": "dft", "energy_above_hull_meV_per_atom": 29}, "notes_on_the_results": {"notes": ["By their coarse meshes of k-points, the list's energies can be several meV off.", "In a separate calculation of its elastic constants at 0 K, a strain lowered the structure's energy, so it came out mechanically unstable. These values are for it undistorted.", "Spins are opposed in half of the Cu–Cu pairs at 5.53 Å and in half at 5.56 Å. The spins form (001) layers 3.8 Å apart, two up and two down.", "This is the lowest state found from nine collinear starts. The list's distances and energies, per Cu, are from rougher runs with fewer k-points, on the structure relaxed from parallel spins. With the full k-points, and relaxed only where that promised a gain, this state lies 5.1 meV per Cu below parallel spins. Relaxing this order promised next to no gain, so its structure is the one to which the parallel start relaxed. In rougher runs, whose k-points may differ, another magnetic order lies only 0.2 meV per Cu above the one that is given, and has a gap in r²SCAN that is about 0.3 eV wider. The list leaves out further states, from +0.3 up.", "Without a U, the gap in r²SCAN of a compound with moments on an open d shell can be several times too narrow."]}}